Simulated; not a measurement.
{"material": "amorphous Zr₅₉Si₄₁ oxide", "nominal_atomic_percent": {"O": 66.67, "Si": 13.67, "Zr": 19.67}, "how_its_cells_were_made": "The learned potential PET-MAD-S 1.6 cooled 6 melts of about 102 atoms (starting temperature 3800 to 4300 K) at 84 to 94 K/ps, with its pressure corrected to DFT's, to 45% of their starting temperature, and then to 300 K in a few ps. VASP, in r²SCAN+rVV10 without spin, then relaxed each glass's atoms and volume at 0 K. Springs kept the hot anions from pairing. So fast a quench leaves more disorder than a real glass has, and the composition may really crystallise or unmix.", "cell": "Number 6 of 6. One cell's values scatter about the glass's.", "atoms_in_the_cell": {"O": 66, "Si": 13, "Zr": 20}, "structure": {"method": "A learned potential's quench, last relaxed in r²SCAN+rVV10 by our DFT code.", "cubic_cell_side_angstrom": 10.836, "positions_angstrom": {"O": [[8.92, 5.08, 1.75], [5.68, 4.41, 1.3], [3.1, 9.77, 5.13], [9.1, 2.91, 6.55], [4.45, 3.81, 9.2], [8.26, 6.84, 8.09], [9.52, 9.79, 10.13], [5.17, 8.5, 4.58], [5.54, 7.2, 0.38], [10.51, 1.07, 8.55], [6.68, 6.81, 3.2], [5.15, 6.36, 8.53], [10.43, 8.29, 7.95], [4.58, 4.24, 6.73], [3.96, 8.18, 2.08], [0.77, 9.21, 4.2], [3.09, 3.01, 0.75], [4.38, 1.21, 10.0], [7.37, 9.34, 3.47], [5.25, 0.36, 3.91], [10.08, 2.8, 2.53], [8.37, 0.95, 3.77], [7.61, 5.32, 10.35], [3.27, 1.68, 6.14], [2.63, 10.69, 2.05], [5.87, 9.84, 1.2], [7.95, 7.79, 0.3], [5.3, 1.98, 1.81], [5.21, 1.62, 7.69], [7.05, 4.59, 6.19], [0.12, 5.08, 3.52], [9.91, 8.75, 1.75], [6.36, 2.16, 5.63], [1.73, 3.11, 9.24], [9.62, 7.63, 4.31], [3.7, 7.64, 6.64], [3.38, 5.48, 2.29], [2.24, 0.47, 8.91], [1.11, 10.11, 6.79], [9.45, 3.1, 9.77], [10.35, 7.12, 10.46], [2.9, 7.18, 4.24], [6.89, 1.6, 10.19], [4.32, 10.14, 7.62], [10.52, 0.16, 2.7], [0.98, 1.64, 0.38], [1.19, 9.82, 0.01], [0.83, 6.91, 6.15], [6.11, 8.93, 9.02], [3.89, 9.26, 10.5], [10.69, 5.06, 8.63], [9.51, 5.54, 6.1], [8.02, 0.7, 8.24], [1.19, 2.99, 6.44], [8.47, 1.05, 1.27], [0.62, 4.37, 0.48], [7.37, 7.8, 5.66], [2.56, 3.05, 3.97], [9.25, 10.12, 5.73], [2.72, 5.57, 8.17], [5.23, 4.0, 4.21], [6.62, 10.52, 6.52], [1.48, 7.42, 2.25], [1.26, 0.9, 4.74], [8.57, 4.05, 4.16], [2.04, 8.31, 8.82]], "Si": [[6.68, 8.04, 4.25], [9.44, 1.34, 2.55], [9.66, 4.3, 2.98], [4.87, 8.64, 0.8], [1.5, 10.22, 5.28], [5.78, 3.71, 5.7], [4.25, 5.05, 8.13], [9.46, 8.39, 0.21], [2.01, 2.26, 5.24], [3.03, 6.99, 2.57], [3.73, 8.23, 5.19], [1.56, 3.13, 0.08], [8.58, 4.3, 5.77]], "Zr": [[3.3, 2.0, 8.25], [8.13, 0.92, 6.19], [2.7, 0.44, 0.17], [1.04, 6.7, 8.12], [10.75, 3.06, 8.04], [9.18, 7.52, 6.49], [6.93, 7.08, 9.38], [6.93, 5.95, 1.44], [0.57, 9.93, 8.73], [1.09, 9.5, 1.95], [9.74, 5.11, 10.49], [4.03, 3.62, 2.69], [0.59, 6.85, 4.22], [9.36, 9.6, 3.81], [4.05, 8.4, 8.48], [6.46, 0.42, 2.45], [6.06, 0.16, 8.73], [4.89, 0.4, 5.83], [5.44, 2.86, 10.77], [8.98, 1.15, 10.01]]}}, "density": {"method": "The volume that VASP's r²SCAN+rVV10 gave after the learned potential's quench.", "known_error": "It was 4% from the measured density (root mean square) in 45 oxide glasses and dense films.", "g_per_cm3": 4.24}, "thermal_conductivity": {"method": "Calculated by the harmonic theory of Allen and Feldman, in r²SCAN+rVV10 without spin, by our plane-wave PAW DFT code. That relaxed the cell's atoms again at its volume, to 0.003 eV/Å, and found its force constants by perturbation theory, at 500 eV and Γ. They were interpolated to 4×4×4 wavevectors, with the long-ranged forces of the Born charges. A mode's diffusivity sums its couplings to the others by the heat flux, and we gave that sum's delta function a Gaussian's standard deviation of 1.3 meV, which is four spacings of the lower half of the modes. The modes have Bose–Einstein statistics, and the structure is frozen at every temperature. Anharmonicity, the long free paths of sound waves, any electrons' heat and a film's interfaces are left out.", "known_error": "It usually reads low, and it failed its check on films. For about 55 bulk oxide glasses at room temperature, it gave a median 0.8 of the measured value, and 0.65 to 1.1 for eight in ten. About a quarter of those were measured as diffusivities, which we multiplied by our own heat capacities. For 19 oxide and nitride films the median was 0.8 too, but that range was 0.5 to 1.6, and it predicted the changes between one laboratory's films no better than assuming none. In–Zn and In–Ga–Zn oxides read 0.45 to 0.75, and no oxide of Hf or Zr could be checked. Other temperatures are nearly unchecked, and the cold values can be much lower still, as Si₃N₄'s was at 100 K.", "cautions": ["Some of these results are doubtful; see the notes after them."], "at_300_k_w_per_m_k": 0.864, "along_x_y_and_z_at_300_k_w_per_m_k": [0.873, 0.859, 0.859], "by_temperature_w_per_m_k": {"100 K": 0.433, "150 K": 0.602, "200 K": 0.72, "250 K": 0.803, "300 K": 0.864, "400 K": 0.942, "500 K": 0.987, "600 K": 1.02}, "notes_on_the_results": {"cautions": ["In this cell, some interpolated modes away from Γ are imaginary, and are left out."]}}, "dielectric_response": {"method": "Perturbation theory in r²SCAN+rVV10 by our DFT code, on a shifted 2×2×2 mesh, with the ions' part from the harmonic modes at Γ. One soft mode can dominate that part in a cell.", "known_error": "These weren't themselves checked against measurements. In 356 oxide cells both constants were a median 2% above those of a method in VASP, whose static constant erred by about 25% against measured oxides. That one was 1.6 to 1.8 times too high for five of nine films with much La or Zr, and only 0.4 to 0.6 of the four highest measured constants, those of Nb₂O₅, SrTa₂O₆, LaLuO₃ and a bismuth borate.", "electronic_dielectric_constant": 3.66, "static_dielectric_constant": 15.9, "mean_born_charges_e": {"O": -2.22, "Si": 3.63, "Zr": 4.96}}, "run_times": ["r²SCAN+rVV10 relaxation, perturbation theory with a field and Allen–Feldman sums in our DFT code (99 atoms): 487 s on 16 vCPUs (AMD EPYC)."]}